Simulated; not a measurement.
{"formula": "BeSnP2", "space_group": "I-42d", "property": "piezoelectric response", "method": {"name": "r²SCAN, from the Berry phases and stresses of strained cells, the Born charges and the vibrations at Γ, at 0 K", "program": "dft", "known_error": "In our tests of r²SCAN on three crystals like wurtzite, d₃₃ was 2 to 20% from the measured one, and a soft crystal's coefficients, or those whose electrons' and atoms' parts largely cancel, can be much further off."}, "notes": ["The coefficients are the independent ones of one domain, in Voigt's notation, with x along a and y in the plane of a and b. e is for a held strain, and d for a free crystal.", "The values leave out spin–orbit coupling.", "The remaining notes are on the crystal's structure and ground state.", "The gap in r²SCAN is typically 20 to 30% too narrow, by our tests."], "caution": "Some of these results are doubtful; see the notes after them.", "structure": {"cell": {"a": 5.407, "c": 10.874}, "sites": [["Be", "4a", 0, 0, 0], ["Sn", "4b", 0, 0, 0.5], ["P", "8d", 0.1987, 0.25, 0.125]], "relaxed_in": "r²SCAN", "starting_structure": "a calculated one from the Materials Project"}, "values": {"largest_longitudinal_e_C_per_m2": 0.05, "largest_longitudinal_d_pC_per_N": 0.4, "largest_shear_d_pC_per_N": 0.8, "size_of_hydrostatic_d_pC_per_N": 0.0, "largest_longitudinal_g_mV_m_per_N": 3.8, "largest_thickness_coupling_k2_percent": 0.0, "largest_shear_thickness_coupling_k2_percent": 0.0, "largest_clamped_film_e31f_C_per_m2": 0.06, "largest_harvesting_figure_GPa": 0.0, "e_C_per_m2": {"e14": -0.06, "e36": -0.03}, "d_pC_per_N": {"d14": -0.8, "d36": -0.4}, "elastic_constants_GPa": {"C11": 133, "C12": 53.6, "C13": 51.6, "C33": 133, "C44": 67.3, "C66": 69.4}}, "ground_state": {"method": "r²SCAN", "program": "dft", "energy_above_hull_meV_per_atom": 5, "magnetic_order": "none"}, "notes_on_the_results": {"notes": ["The longitudinal e is largest in size along (x, y, z) = (0.58, 0.58, 0.58), at −0.05 C/m². Of that, −0.65 comes from the electrons with the atoms held, and +0.60 from the atoms' shifts.", "A plate's most nearly longitudinal thickness vibration has a coupling k² of under 0.1%, however the plate is cut. A shear thickness vibration's k² is under 0.1% in any cut.", "In a film that its substrate holds in the plane, the transverse coefficient e₃₁,f, which is the charge on its faces for a stretch in the plane, is up to 0.06 C/m² in size, with the film's normal along a. The harvesting figure e₃₁,f²/ε is under 0.1 GPa.", "In size, the largest longitudinal d is 0.4 pC/N, along (x, y, z) = (0.58, 0.58, 0.58). The largest voltage coefficient g of a plate with electrodes on its faces, which is d over the free crystal's permittivity, both along its normal, is 3.8 mV m/N, along (x, y, z) = (0.58, 0.58, 0.58). The largest shear coefficient of any cut is 0.8 pC/N in size, with the field along a, and the shear in the plane normal to the field. The crystal isn't polar, so an equal pressure on all sides gives no polarisation.", "No total e here reaches 0.1 C/m², and two programs' values can differ by 0.02 C/m², so e and the figures that follow from it are rough."]}, "run_times": {"this_property": ["r²SCAN DFPT Γ-point phonons, permittivity and Born charges with their ground state (8 atoms, 147 k-points, 256-point k-mesh for the field's response in a reduced basis): 5.1 min on 16 vCPUs (AMD EPYC).", "r²SCAN single point with Berry-phase polarisation, 5 runs (8 atoms, 6×6×6 k-mesh): 9 to 15 s each on 4 vCPUs (AMD EPYC), summing to 61 s.", "Together these used 86 vCPU-minutes."]}}